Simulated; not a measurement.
{"formula": "La4SbAs2Se", "space_group": "P2/m", "property": "electric field gradients and quadrupole couplings", "method": {"name": "r²SCAN+rVV10", "program": "dft", "known_error": "In our tests on 74 crystals, 83 quadrupole couplings of various elements lay typically 10% from the measured ones, and within 25% four times in five, though small ones can be far off."}, "notes": ["The gradients are for atoms at rest. Vzz is the tensor's principal value of largest size. A coupling is the size of eQVzz/h, for the isotope's tabulated quadrupole moment Q (Stone, IAEA, INDC(NDS)-0833, 2021). A site's number counts its element's sites in the structure's order.", "Spin–orbit coupling is left out, which can move the gradients at and beside Sb. In our tests it moved some heavy elements' by next to nothing, and Bi's in Bi₂Se₃ by over half."], "caution": "Some of these results are doubtful; see the notes after them.", "values": {"sites": {"La1": {"Vzz_1e21_V_per_m2": -5.24, "asymmetry": 0.07, "isotope": "139La", "quadrupole_coupling_size_MHz": 26.1, "highest_NQR_line_MHz": 5.59}, "La2": {"Vzz_1e21_V_per_m2": 4.81, "asymmetry": 0.07, "isotope": "139La", "quadrupole_coupling_size_MHz": 24.0, "highest_NQR_line_MHz": 5.13}, "Sb": {"Vzz_1e21_V_per_m2": 1.26, "asymmetry": 0.59, "isotope": "121Sb", "quadrupole_coupling_size_MHz": 16.5, "highest_NQR_line_MHz": 4.68}, "As1": {"Vzz_1e21_V_per_m2": 0.79, "asymmetry": 0.13, "Vzz_axis": "at 46° to its shortest bond (to La)", "isotope": "75As", "quadrupole_coupling_size_MHz": 5.91, "highest_NQR_line_MHz": 2.96}, "As2": {"Vzz_1e21_V_per_m2": -0.83, "asymmetry": 0.83, "Vzz_axis": "at 53° to its shortest bond (to La)", "isotope": "75As", "quadrupole_coupling_size_MHz": 6.24, "highest_NQR_line_MHz": 3.46}, "Se": {"Vzz_1e21_V_per_m2": -1.63, "asymmetry": 0.15}}}, "structure": {"cell": {"a": 7.624, "b": 4.41, "c": 7.675, "beta": 109.31}, "sites": [["La", "2m", 0.2486, 0, 0.7383], ["La", "2n", 0.2577, 0.5, 0.2628], ["Sb", "1a", 0, 0, 0], ["As", "1f", 0, 0.5, 0.5], ["As", "1g", 0.5, 0, 0.5], ["Se", "1e", 0.5, 0.5, 0]], "relaxed_in": "r²SCAN+rVV10", "starting_structure": "a calculated one from the Alexandria database"}, "ground_state": {"method": "r²SCAN+rVV10", "program": "dft", "energy_above_hull_meV_per_atom": 16, "magnetic_order": "none"}, "notes_on_the_results": {"notes": ["At As1, a coarser mesh of k-points changes the gradient by 7%.", "At As2, a coarser mesh of k-points changes the gradient by 6%.", "By Löwdin's projections, As1's p orbital along the axis of Vzz holds 1.32 electrons, and the two across it 1.32 each on average; As2's p orbital along the axis of Vzz holds 1.32 electrons, and the two across it 1.32 each on average. These counts move charge from anions to cations, so they compare only between sites with like neighbours, and to about 0.03 electron. In our tests an imbalance of under 0.2 electron followed the gradient poorly.", "At La1, La2, Sb and Se, a coarser mesh of k-points may change the gradient by up to a quarter, or by 0.04 × 10²¹ V/m² where it is small.", "Where the asymmetry is near 1, Vzz's sign and axis say little."]}, "run_times": {"this_property": ["r²SCAN+rVV10 single point with electric field gradients, 2 runs (8 atoms): 23 s (768 k-points) and 49 s (1,760 k-points) on 16 vCPUs (AMD EPYC).", "r²SCAN+rVV10 single point (8 atoms, 384 k-points): 21 s on 16 vCPUs (AMD EPYC).", "Together these used 25 vCPU-minutes."]}}